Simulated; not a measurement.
{"formula": "Sc3RhGa2AlGe2", "space_group": "Amm2", "property": "Bader charges", "method": {"name": "r²SCAN, with Bader's analysis of the density", "program": "our DFT code", "known_error": "In our tests on over 100 crystals, our DFT code's and VASP's mean charges of an element differed by 0.01 e in the median, and by about 0.3 e at most, in perchlorates, where our DFT code's match a calculation with all the electrons."}, "notes": ["A Bader charge is not an oxidation state: in a salt it's usually smaller, and in an alloy it also counts how the atoms share the space.", "Our own script averages the atoms' charges, and gives any maximum of the density on a bond between two like atoms of a non-metal or metalloid to those atoms.", "Electrons between the atoms, as in an electride, count as an atom's unless the density has a maximum there."], "values": {"mean_charges_e": {"Sc": 1.52, "Rh": -2.22, "Ga": -0.12, "Al": 1.55, "Ge": -1.83}, "mean_basin_volumes_Å3": {"Sc": 11.5, "Rh": 25.3, "Ga": 16.9, "Al": 8.8, "Ge": 26.3}}, "structure": {"cell": {"a": 4.055, "b": 11.561, "c": 6.616}, "sites": [["Sc", "2a", 0, 0, 0], ["Sc", "4d", 0, 0.2076, 0.3804], ["Rh", "2a", 0, 0, 0.5831], ["Ga", "4e", 0.5, 0.1211, 0.7045], ["Al", "2b", 0.5, 0, 0.3532], ["Ge", "4e", 0.5, 0.1649, 0.0879]], "relaxed_in": "r²SCAN", "starting_structure": "a calculated one from the Open Quantum Materials Database"}, "ground_state": {"method": "r²SCAN", "program": "our DFT code", "energy_above_hull_meV_per_atom": 0, "magnetic_order": "none"}, "run_times": {"this_property": ["Our DFT code, r²SCAN single point with Bader charges (9 atoms, 648 k-points): 52 s on 4 vCPUs (AMD EPYC)."]}}